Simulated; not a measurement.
{"material": "amorphous Si₅₇Al₃₂B₁₁ oxide", "family": "silicate glasses and oxynitrides", "design": {"base": "Si", "second": "Al", "second_percent": 32, "third": "B", "third_percent": 11, "fourth": null, "fourth_percent": 0, "nitrogen": 0}, "nominal_atomic_percent": {"Al": 11.49, "B": 3.95, "O": 64.09, "Si": 20.47}, "method": "One cell of this glass, which learned potentials quenched from the melt and DFT then relaxed. One cell's values scatter about the glass's. Springs kept the hot anions from pairing. So fast a quench leaves more disorder than a real glass has, and the composition may really crystallise or unmix. VASP then calculated the cells in r²SCAN+rVV10 at one k-point, without spin. A cell counts as relaxed if no force is over 0.15 eV/Å. A learned potential proposes how the ions follow a strain or a field, and directions in which it slides are pinned. That can leave one cell's modulus a fifth too high. The moduli are Voigt's averages, an upper bound. Neighbours are counted within 1.32 times the cation's usual distance to its three nearest anions, and their means are over the cations. The mean bond length averages each kind of bond's median. The formation energy is from the elements' crystals and molecules, whose runs had their own cutoff and k-meshes, with no correction. The electrons' responses are plain r²SCAN's. The spectrum is of independent electrons on a finer mesh, with the empty bands raised by HSE06's shift. Tauc's line is fitted where α is 30,000 to 200,000 per cm, and no gap is given where it ends well below the cells' lowest transitions. The index is at 633 nm, from ε∞ in a finite field, with that spectrum's dispersion.", "check_against_measurements": {"summary": "Against measurements on dense films and bulk glasses of oxides and oxynitrides, this method's mean error, and its root-mean-square error in a change, were: density 1% low and 5% (45 cases); Young's modulus 18% low and 21% (29 cases); index 1% high and 3% (34 cases); dielectric constant κ 3% low and 37% (76 cases); Tauc gap 13% low and 23% (31 cases, and 1 with no value). Over amorphous materials of all sorts, they were 1% high and 2% for 50 bond lengths, and 1% high and 13% for 53 coordination numbers. No formation energy or thermal conductivity was compared.", "properties": {"density": {"bar": "met", "least_change_taken_as_resolved": "12%"}, "Young's modulus": {"bar": "missed, with an error in a change of 21% (23% among films), against a bar of 11% and 64% for predicting no change", "least_change_taken_as_resolved": "26%"}, "refractive index": {"bar": "missed, with an error in a change of 4.1% among films, against a bar of 3.5% and 19% for predicting no change", "least_change_taken_as_resolved": "7%"}, "dielectric constant κ": {"bar": "missed, with an error in a change of 37% (45% among films), against a bar of 15% and 90% for predicting no change", "least_change_taken_as_resolved": "57%"}, "Tauc gap": {"bar": "missed, with an error in a change of 23%, against a bar of 9% and 39% for predicting no change", "least_change_taken_as_resolved": "26%"}, "mean bond length": {"bar": "missed, with an error in a change of 2.7% among films, against a bar of 2% and 22% for predicting no change", "least_change_taken_as_resolved": "4%"}, "mean coordination number": {"bar": "missed, with an error in a change of 13% (15% among films), against a bar of 10% and 69% for predicting no change", "least_change_taken_as_resolved": "17%"}}}, "atoms_in_the_cell": {"Al": 12, "B": 4, "O": 66, "Si": 21}, "density_g_per_cm3": 2.27, "youngs_modulus_gpa": 55.397, "mean_coordination": 4.0, "mean_bond_length_angstrom": 1.656, "formation_energy_ev_per_atom": -2.945, "static_dielectric_constant": 4.65, "refractive_index": 1.489, "tauc_gap_ev": 6.889, "bulk_modulus_gpa": 24.692, "shear_modulus_gpa": 24.597, "electronic_dielectric_constant": 2.191, "hse06_gap_between_levels_at_gamma_ev": 5.897, "failures": [], "structure_from_the_learned_potential": {"cubic_cell_side_angstrom": 11.394, "positions_angstrom": {"Al": [[5.724, 0.302, 0.648], [10.433, 3.187, 1.266], [3.683, 9.257, 4.889], [4.922, 3.178, 2.434], [7.754, 1.649, 2.154], [6.948, 3.297, 4.811], [11.076, 2.168, 3.821], [2.616, 11.013, 0.179], [2.91, 3.655, 8.888], [7.228, 3.698, 0.575], [11.346, 3.909, 9.186], [0.681, 0.268, 2.057]], "B": [[5.035, 9.902, 7.237], [9.119, 4.739, 10.387], [3.479, 0.888, 1.863], [7.815, 10.166, 2.209]], "O": [[6.793, 6.49, 6.172], [6.34, 0.35, 10.449], [1.632, 3.072, 1.172], [3.408, 7.731, 5.775], [9.681, 9.684, 7.58], [7.479, 2.366, 6.2], [8.428, 7.285, 10.786], [1.517, 4.883, 9.446], [3.902, 4.272, 1.528], [5.36, 8.382, 7.43], [3.491, 6.449, 10.371], [2.34, 10.32, 4.844], [2.383, 9.816, 10.411], [0.744, 0.722, 3.866], [10.439, 7.772, 1.068], [0.164, 3.069, 7.691], [5.047, 10.105, 1.086], [10.009, 1.965, 5.124], [2.651, 3.482, 7.189], [8.256, 6.695, 1.902], [6.443, 4.899, 1.521], [2.985, 8.336, 8.337], [0.237, 10.033, 1.74], [10.824, 8.364, 3.607], [8.533, 11.332, 5.78], [6.547, 6.518, 3.706], [5.533, 3.558, 3.964], [4.675, 10.205, 6.034], [1.134, 0.701, 0.172], [8.676, 2.895, 1.311], [7.883, 4.228, 10.47], [11.191, 2.98, 10.886], [8.066, 4.613, 4.724], [3.955, 1.715, 2.751], [11.382, 5.973, 4.644], [6.018, 6.481, 9.951], [8.987, 7.062, 4.913], [2.21, 2.406, 9.898], [0.842, 3.426, 5.028], [9.749, 5.213, 0.269], [5.129, 10.588, 8.384], [7.383, 0.012, 1.649], [11.152, 8.012, 6.204], [1.641, 1.272, 6.213], [1.146, 7.483, 10.073], [10.908, 3.866, 2.963], [4.298, 6.12, 7.879], [2.504, 11.303, 1.999], [7.638, 10.952, 8.298], [6.905, 9.36, 2.763], [4.444, 4.193, 9.511], [9.127, 9.877, 2.167], [5.677, 7.5, 1.472], [6.234, 2.273, 1.294], [7.466, 9.134, 6.302], [1.661, 5.612, 0.598], [10.808, 1.593, 2.066], [9.888, 4.794, 9.302], [0.69, 9.419, 8.34], [0.075, 10.632, 6.021], [6.657, 9.142, 10.056], [7.743, 7.526, 8.344], [7.787, 1.789, 3.861], [3.946, 0.855, 0.501], [4.354, 8.894, 3.356], [1.887, 4.943, 3.086]], "Si": [[8.339, 10.319, 6.999], [7.171, 7.622, 9.848], [10.567, 7.365, 4.843], [1.28, 2.263, 11.174], [1.32, 2.815, 6.584], [1.796, 8.8, 9.329], [6.458, 10.618, 9.35], [8.519, 1.484, 5.369], [6.911, 7.819, 7.016], [6.663, 6.381, 2.113], [1.282, 0.003, 5.263], [9.263, 6.758, 0.665], [11.158, 9.419, 7.022], [7.654, 6.134, 4.823], [2.353, 4.513, 1.59], [3.859, 7.535, 7.266], [0.571, 4.676, 3.958], [1.919, 6.134, 10.484], [5.403, 8.972, 2.178], [10.51, 9.002, 2.154], [4.653, 5.779, 9.458]]}}, "structure_relaxed_by_dft": {"cubic_cell_side_angstrom": 11.376, "positions_angstrom": {"Al": [[5.705, 0.319, 0.658], [10.38, 3.241, 1.241], [3.671, 9.245, 4.889], [4.903, 3.172, 2.446], [7.736, 1.643, 2.162], [6.926, 3.296, 4.822], [11.055, 2.181, 3.789], [2.61, 10.998, 0.185], [2.921, 3.635, 8.861], [7.195, 3.679, 0.564], [11.339, 3.916, 9.165], [0.659, 0.279, 2.033]], "B": [[5.015, 9.875, 7.248], [9.104, 4.718, 10.362], [3.463, 0.888, 1.883], [7.804, 10.147, 2.202]], "O": [[6.781, 6.468, 6.166], [6.333, 0.356, 10.444], [1.648, 3.054, 1.159], [3.407, 7.713, 5.763], [9.664, 9.676, 7.579], [7.484, 2.385, 6.213], [8.441, 7.223, 10.769], [1.531, 4.878, 9.415], [3.908, 4.264, 1.519], [5.359, 8.356, 7.425], [3.499, 6.438, 10.363], [2.331, 10.306, 4.835], [2.398, 9.801, 10.396], [0.719, 0.718, 3.84], [10.442, 7.726, 1.087], [0.17, 3.076, 7.671], [5.037, 10.102, 1.09], [10.0, 1.974, 5.104], [2.659, 3.48, 7.159], [8.242, 6.691, 1.911], [6.435, 4.897, 1.499], [2.99, 8.313, 8.322], [0.238, 10.018, 1.72], [10.8, 8.374, 3.614], [8.521, 11.325, 5.778], [6.525, 6.514, 3.702], [5.517, 3.56, 3.969], [4.657, 10.187, 6.046], [1.123, 0.696, 0.161], [8.636, 2.888, 1.31], [7.873, 4.201, 10.445], [11.174, 2.993, 10.857], [8.054, 4.603, 4.69], [3.942, 1.711, 2.776], [11.368, 5.979, 4.627], [6.026, 6.465, 9.937], [8.967, 7.055, 4.904], [2.201, 2.398, 9.866], [0.84, 3.425, 5.007], [9.739, 5.151, 0.315], [5.104, 10.54, 8.411], [7.366, 0.012, 1.654], [11.131, 7.996, 6.211], [1.624, 1.271, 6.189], [1.146, 7.472, 10.045], [10.889, 3.884, 2.942], [4.297, 6.091, 7.871], [2.481, 11.29, 2.002], [7.605, 10.928, 8.281], [6.897, 9.338, 2.761], [4.445, 4.171, 9.518], [9.116, 9.854, 2.142], [5.668, 7.496, 1.458], [6.202, 2.26, 1.307], [7.455, 9.118, 6.282], [1.651, 5.592, 0.586], [10.789, 1.626, 2.037], [9.897, 4.83, 9.3], [0.71, 9.428, 8.314], [0.053, 10.616, 5.992], [6.681, 9.123, 10.067], [7.748, 7.52, 8.329], [7.762, 1.786, 3.868], [3.931, 0.865, 0.509], [4.352, 8.89, 3.362], [1.892, 4.929, 3.075]], "Si": [[8.323, 10.304, 6.987], [7.184, 7.598, 9.84], [10.547, 7.364, 4.841], [1.273, 2.258, 11.143], [1.322, 2.817, 6.56], [1.803, 8.791, 9.309], [6.447, 10.594, 9.358], [8.512, 1.495, 5.369], [6.908, 7.802, 7.003], [6.645, 6.373, 2.108], [1.263, 0.004, 5.236], [9.263, 6.716, 0.685], [11.139, 9.412, 7.013], [7.638, 6.123, 4.812], [2.354, 4.498, 1.578], [3.861, 7.506, 7.254], [0.573, 4.679, 3.945], [1.924, 6.124, 10.46], [5.393, 8.961, 2.177], [10.499, 8.983, 2.146], [4.659, 5.758, 9.453]]}}, "run_times": ["melt and quench on the learned potential PET-MAD-S 1.6 (with VASP's single points, to correct its pressure), 6 runs (103 atoms): 4,084 to 7,631 s each on 4 vCPUs (AMD EPYC, Intel Xeon).", "r²SCAN+rVV10 relaxation in VASP, 6 runs (103 atoms): 246 to 822 s each on 16 vCPUs (AMD EPYC, Intel Xeon).", "r²SCAN response to a field in VASP, 4 runs (103 atoms): 1,261 to 1,717 s each on 16 vCPUs (AMD EPYC).", "r²SCAN+rVV10 force constants in VASP, 4 runs (103 atoms): 401 to 681 s each on 16 vCPUs (AMD EPYC, Intel Xeon).", "r²SCAN+rVV10 elastic constants in VASP, 6 runs (103 atoms): 692 to 1,463 s each on 16 vCPUs (AMD EPYC, Intel Xeon).", "HSE06 levels in VASP, 4 runs (103 atoms): 130 to 157 s each on 16 vCPUs (AMD EPYC, Intel Xeon).", "r²SCAN optical spectrum in VASP, 4 runs (103 atoms): 438 to 740 s each on 16 vCPUs (AMD EPYC).", "r²SCAN response to a field in VASP (again, by damped steps, as the Born charges had missed their sum rule) (103 atoms): 1,756 s on 16 vCPUs (AMD EPYC)."]}